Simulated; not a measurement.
{"formula": "Tl6HgBr8", "space_group": "R-3", "property": "relaxed structure and formation energy", "method": {"name": "r²SCAN+rVV10", "program": "our DFT code"}, "notes": ["A learned potential took the relaxation's first steps, and DFT finished it. No distortion of lower symmetry was looked for, except any that an order of spins or orbitals brings, so the crystal may be unstable against one.", "The values with spin–orbit coupling rest on a further run, with no atom moved. All the others leave it out. In our tests on six compounds, our DFT code and VASP differed by 0.01 eV per atom on average in the coupling's effect on the formation energy.", "The hull is built from a list of measured and predicted phases of these elements, in the same method. Most of those were relaxed by a learned potential and then loosely by DFT, which in a few left the potential's cell as it was.", "Without spin–orbit coupling, which lowers free atoms of Tl, Pb, Bi and Po, the cohesive energy is too high.", "A label such as Br1 counts that element's sites, in the structure's order.", "The formation energy is relative to hcp Tl, solid Hg and solid Br₂.", "Our list of phases has no other structure of this formula, so none was compared.", "Without spin–orbit coupling, the gap in r²SCAN+rVV10 of a halide of Tl or Pb is typically about 10% too narrow."], "structure": {"cell": {"a": 9.637, "c": 18.973}, "sites": [["Tl", "18f", 0.0134, 0.3992, 0.9214], ["Hg", "3a", 0, 0, 0], ["Br", "6c", 0, 0, 0.335], ["Br", "18f", 0.0028, 0.2432, 0.0844]], "relaxed_in": "r²SCAN+rVV10", "before_relaxation": {"source": "a calculated one from the Alexandria database", "space_group": "R-3", "cell": {"a": 9.925, "c": 19.388}, "sites": [["Tl", "18f", 0.0226, 0.3978, 0.9228], ["Hg", "3a", 0, 0, 0], ["Br", "6c", 0, 0, 0.3343], ["Br", "18f", 0.0062, 0.2424, 0.0839]]}}, "values": {"formation_energy_eV_per_atom": -0.846, "energy_above_hull_meV_per_atom": 42, "cohesive_energy_eV_per_atom": 2.63, "band_gap_eV": 2.08, "gap_is_direct": false, "least_direct_gap_eV": 2.25, "density_g_per_cm3": 6.75, "volume_Å3_per_atom": 33.91, "magnetic_order": "none", "formation_energy_with_spin_orbit_eV_per_atom": -0.776, "band_gap_with_spin_orbit_eV": 2.01, "least_direct_gap_with_spin_orbit_eV": 2.18, "dimensions_of_bonding": 3, "is_polar": false, "nearest_neighbours_Å": {"Hg–Br": 2.83, "Tl–Br": 3.24}, "neighbours": {"Tl": "7 Br at 3.24 to 3.53 Å and 1 Tl at 3.64 Å", "Hg": "6 Br at 2.83 Å [HgBr₆ octahedron]", "Br1": "6 Tl (3 at 3.24 and 3 at 3.40 Å)", "Br2": "1 Hg at 2.83 Å and 5 Tl at 3.26 to 3.53 Å"}, "lowest_mixture_of_other_formulas": [{"formula": "Tl4HgBr6", "space_group": "P4/mnc", "share_of_atoms": 0.733, "formation_energy_eV_per_atom": -0.865, "structure_is_from": "the Materials Project"}, {"formula": "TlBr", "space_group": "Pm-3m", "share_of_atoms": 0.267, "formation_energy_eV_per_atom": -0.954, "structure_is_from": "the Materials Project"}], "energy_above_that_mixture_meV_per_atom": 42}, "notes_on_the_results": {"notes": ["Through its 7 Br, Tl shares faces with 3 Tl and 1 Hg, edges with 7 Tl, and corners with 6 Tl and 2 Hg. Through its 6 Br, Hg shares faces with 6 Tl, and corners with 12 Tl.", "No moments survive from a start with parallel spins.", "The band gap is indirect, from a point near k = (0.23, 0.19, 1.16) to the zone-boundary point k = (0, 0, 1.5). At their nearest, the two edges' k-points lie 0.29 Å⁻¹ apart. The least direct gap lies at a point near k = (0.07, 0.03, 1.5). Here k is in the reciprocal axes of the conventional cell."], "on_the_method": {"known_error": "On compounds with a large volume per atom in our tests, it missed measured formation enthalpies by 0.06 eV per atom and volumes by 1.7% on average. Its competing phases and elements may have used any of our builds. Put on one zero, their energies agreed within 0.13 meV per atom in nine of ten, but about one magnetic run in fifty ended in another state."}}, "run_times": {"relaxation_and_ground_state": ["The learned potential PET-MAD, first guess at the structure, which DFT may not use (15 atoms): 13 s on 4 vCPUs (AMD EPYC).", "Our DFT code, r²SCAN+rVV10 single point, 2 runs (15 atoms, 3×3×3 k-mesh): 14 s and 17 s (spin-polarised) on 4 vCPUs (Intel Xeon).", "Our DFT code, r²SCAN+rVV10 relaxation, 2 runs (15 atoms): 5 s (80 k-points, 2 steps) and 12 s (3×3×3 k-mesh, 6 steps) on 16 vCPUs.", "Our DFT code, r²SCAN+rVV10 single point with band energies, 3 runs (15 atoms, 3×3×3 k-mesh): from 10 s (bands at 55 k-points) to 14 s (bands at 44 k-points) on 16 vCPUs (Intel Xeon), summing to 36 s.", "Our DFT code, r²SCAN+rVV10+SOC single point with band energies (15 atoms, 3×3×3 k-mesh, bands at 11 k-points): 28 s on 16 vCPUs (Intel Xeon).", "Together these used 25 vCPU-minutes."]}}